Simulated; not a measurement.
{"formula": "Rb2CuCr4O14·2H2O", "space_group": "P-1", "property": "band gap", "method": {"name": "HSE06, without phonons or spin–orbit coupling", "program": "dft", "known_error": "In our tests on nine magnetic oxides of copper, HSE06's gap was always wider than the measured one, by 1.4 eV on average."}, "notes": ["The least direct gap is taken within one spin.", "HSE06's band edges were sought on its k-mesh, at points where the ground state's bands lie at or near their edges, and where its own levels pointed to a narrower gap. So a place that symmetry doesn't fix is usually taken from those bands, and is only rough.", "Excitations within a partly filled d shell can absorb light far below this gap.", "Coordinates of k are in the reciprocal axes of the conventional cell.", "The remaining notes are on the crystal's structure and ground state.", "r²SCAN can choose the wrong magnetic order, or give one to a crystal that really has none."], "caution": "The crystal's structure or ground state is in some doubt; see the notes after the results.", "values": {"band_gap_eV": 3.73, "gap_type": "between opposite spins", "valence_top_at": "zone-boundary point k = (0.5, −0.5, 0)", "conduction_bottom_at": "zone-boundary point k = (0, 0, 0.5)", "least_direct_gap_eV": 3.88, "least_direct_gap_at": "near k = (0, 0.33, 0)", "sizes_of_the_largest_moments_within_atomic_spheres_μB": {"Cu": 0.78}}, "structure": {"cell": {"a": 7.756, "b": 7.738, "c": 7.464, "alpha": 92.36, "beta": 89.78, "gamma": 121.93}, "sites": [["Rb", "2i", 0.21, 0.7208, 0.6772], ["Cu", "1a", 0, 0, 0], ["Cr", "2i", 0.3138, 0.5672, 0.1604], ["Cr", "2i", 0.2714, 0.226, 0.6278], ["O", "2i", 0.1494, 0.3426, 0.0793], ["O", "2i", 0.1311, 0.2987, 0.5496], ["O", "2i", 0.2074, 0.6409, 0.3011], ["O", "2i", 0.2215, 1.0014, 0.1202], ["O", "2i", 0.1548, 0.0589, 0.7831], ["O", "2i", 0.4143, 0.7278, 1.0035], ["O", "2i", 0.3362, 0.121, 0.4731], ["O", "2i", 0.5118, 0.5612, 0.2744], ["H", "2i", 0.2361, 0.0306, 0.2503], ["H", "2i", 0.3536, 0.1017, 0.0699]], "relaxed_in": "r²SCAN", "starting_structure": "a measured one from the Crystallography Open Database"}, "ground_state": {"method": "r²SCAN", "program": "dft", "energy_above_hull_meV_per_atom": 0, "band_gap_eV": 1.52, "magnetic_order": "ferromagnetic", "kind_of_order_is_decided_in_this_method": false}, "notes_on_the_results": {"notes": ["The valence top is in the majority spin, and the conduction bottom in the other.", "The remaining notes are on the crystal's structure and ground state.", "The crystal's relaxation moved far from the starting structure.", "Its cell's a ends 7% longer than in the measured structure from which it began, which is beyond the usual error.", "The magnetic order is undecided, since the lowest states are too close to rank with confidence. The spins lie 7.5 Å or more apart and hardly couple, so they would be paramagnetic at all but the lowest temperatures."]}, "run_times": {"this_property": ["HSE06 single point with band energies (27 atoms, 3×3×3 k-mesh, bands at 8 k-points, spin-polarised): 1.7 min on 16 vCPUs (AMD EPYC)."]}}